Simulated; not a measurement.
{"formula": "Hf2Ti3Cu2", "space_group": "R3m", "property": "orbital make-up of the electronic states", "method": {"name": "r²SCAN, with Löwdin's projections of the states", "program": "our DFT code", "known_error": "In our tests on 61 crystals, our DFT code and VASP agreed within 0.05 eV on a centre and 1 point on a share nine times in ten, but another choice of orbitals often changes a share by 10 to 60% of itself, and typically moves a centre by 0.1 eV, or by 0.3 for an early metal's d and 0.7 for a metal's p."}, "notes": ["Our DFT code projects the states on free atoms' orbitals, made orthogonal by Löwdin's method, and our own script averages over energy, so counts and shares are approximate.", "A shell's centre is the mean energy of the middle 80% of its filled states, over all its element's atoms, and its marks are the means around their 10% and 90% points. Its count includes its share of the bonds, so a formally empty shell has one too.", "Energies are from the Fermi level, and states are counted down to −12 eV, or −17 for Hf 5d and Ti 3d. A shell may have gaps between its marks, so its centre is a mean and needn't be a level. Weight in a distant band can pull a mark far out, and the centre too.", "Densities of states are of both spins, and are converged to about 5%, except beside narrow peaks and in dips. Those at the Fermi level are averaged over about 0.1 eV, so beside a steep edge they take in its tail.", "The rest of the states lies in shells that aren't named, such as most elements' outer s, or in no orbital, as between the atoms. Most metals' empty p shells aren't projected on, so their neighbours' counts and shares take in part of that weight.", "These states are calculated without spin–orbit coupling, which would split Hf 5d.", "The remaining notes are on the crystal's structure and ground state.", "r²SCAN can give a metal moments that are too large, or that the real one lacks, and can choose the wrong order."], "values": {"filled_shells": {"Hf 5d": {"electrons_per_atom": 3.2, "centre_eV": -2.01, "lower_mark_eV": -4.3, "upper_mark_eV": -0.4}, "Ti 3d": {"electrons_per_atom": 3.0, "centre_eV": -1.43, "lower_mark_eV": -3.4, "upper_mark_eV": -0.3}, "Cu 3d": {"electrons_per_atom": 9.6, "centre_eV": -3.54, "lower_mark_eV": -4.1, "upper_mark_eV": -2.6}}, "states_at_the_fermi_level_per_eV_per_atom": 0.64, "mean_states_per_eV_per_atom_in_ranges_from_the_fermi_level": {"−1.5 to 0 eV": 0.98, "−0.3 to 0 eV": 0.79, "0 to 0.3 eV": 0.78, "0 to 1.5 eV": 1.17}, "shares_at_the_fermi_level_percent": {"Ti 3d": 46, "Hf 5d": 32, "Cu 3d": 6, "the rest": 16}, "states_at_the_fermi_level_per_eV_per_atom_of_its_element": {"Hf 5d": 0.71, "Ti 3d": 0.69, "Cu 3d": 0.14}}, "structure": {"cell": {"a": 4.558, "c": 19.807}, "sites": [["Hf", "3a", 0, 0, 0], ["Hf", "3a", 0, 0, 0.4317], ["Ti", "3a", 0, 0, 0.1671], ["Ti", "3a", 0, 0, 0.5775], ["Ti", "3a", 0, 0, 0.8485], ["Cu", "3a", 0, 0, 0.2938], ["Cu", "3a", 0, 0, 0.7159]], "relaxed_in": "r²SCAN", "starting_structure": "a calculated one from the Open Quantum Materials Database"}, "ground_state": {"method": "r²SCAN", "program": "our DFT code", "energy_above_hull_meV_per_atom": 87, "magnetic_order": "antiferromagnetic"}, "notes_on_the_results": {"notes": ["Within 1.5 eV of the Fermi level the density of states, per eV and atom and averaged over about 0.1 eV, is highest (1.58) at +1.30 eV. Within 1.5 eV of the Fermi level it is lowest (0.63) at −0.05 eV."]}, "run_times": {"this_property": ["Our DFT code, r²SCAN single point with density of states (14 atoms, 9×9×9 k-mesh, 17×17×17 k-mesh for the density of states, spin-polarised): 16 min on 16 vCPUs (Intel Xeon)."]}}